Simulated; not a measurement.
{"series": "Core levels after adsorption of Ru(C6H6)(chd) on Ru(0001)", "what_changes": "how the surface is ended", "about": "These values are gathered from the members' own records, and the series may have further members that aren't given here. A pair of members is compared in the methods that have both. The methods disagree on it if two put it in opposite orders, each by more than any stated margin, and it's otherwise too close to tell if one is within that margin. Signs are counted likewise. A percentage is null where the mean size is within the margin. Agreement between methods doesn't show that they're right.", "quantities": [{"quantity": "Ru 3d5/2 binding energy from the Fermi level, in eV", "methods_and_checks": ["Plane-wave PAW DFT in VASP 6.6.1, as the difference of total energies with and without a core hole, corrected on a surface for the hole's periodic images. Each functional takes the same structure, which r²SCAN+rVV10 in our DFT code relaxed, mostly from a learned potential's proposal. Each element's binding energies are tied to one measured line, so the functionals' agreement on their size shows little, and it's their changes between members that test them. The runs have a frozen core, and on our test molecules r²SCAN's 2p shifts of Al, Si, P and S were on average 6 to 7% larger than all-electron PySCF's, by up to 0.6 eV, and some metals' were off by as large a share or more. A small shift whose initial- and final-state parts nearly cancel can be off by a larger one. A member with unlike atoms of an element gives the sort that its note names. Unless the quantity names an element, that atom can be of another element from one member to the next, as the one that binds comes first. Outside metals each face has its own zero, its vacuum level, so a change of binding energy between faces includes that of their potentials, and spectra wouldn't show it as it stands. Members can differ in their site and coverage, and their own records have the known errors."], "members": [{"member": "bare Ru(0001)", "note": "3d5/2 of Ru in Ru(C6H6)(chd), bonded to 3 C, and to 4 Ru of the surface; its own record has a doubt; its sort is unchecked against measurements", "r²SCAN": 279.47, "RPBE": 279.47, "PBEsol": 279.46}, {"member": "Ru(0001), with a quarter layer of O in hcp hollows (2×2)", "note": "3d5/2 of Ru in Ru(C6H6)(chd), bonded to H and 5 C, and to O and 3 Ru of the surface; its own record has a doubt; its sort is unchecked against measurements", "r²SCAN": 279.67, "RPBE": 279.69, "PBEsol": 279.66}], "agreement": {"margin": 0.1, "all methods": {"on_each_member's_sign": {"agree": 2, "disagree": 0}, "on_each_pair's_order": {"agree": 1, "disagree": 0}}, "RPBE against r²SCAN": {"on_each_member's_sign": {"agree": 2, "disagree": 0}, "on_each_pair's_order": {"agree": 1, "disagree": 0}, "mean_difference": 0.01, "mean_absolute_difference_as_percent_of_the_mean_size": 0.0, "mean_absolute_difference_in_changes_between_members_as_percent_of_their_mean_size": 10.0}, "PBEsol against r²SCAN": {"on_each_member's_sign": {"agree": 2, "disagree": 0}, "on_each_pair's_order": {"agree": 1, "disagree": 0}, "mean_difference": -0.01, "mean_absolute_difference_as_percent_of_the_mean_size": 0.0, "mean_absolute_difference_in_changes_between_members_as_percent_of_their_mean_size": 0.0}}}, {"quantity": "shift from free Ru(C6H6)(chd)'s Ru bonded to 10 C, in eV", "methods_and_checks": ["Plane-wave PAW DFT in VASP 6.6.1, as the difference of total energies with and without a core hole, corrected on a surface for the hole's periodic images. Each functional takes the same structure, which r²SCAN+rVV10 in our DFT code relaxed, mostly from a learned potential's proposal. Each element's binding energies are tied to one measured line, so the functionals' agreement on their size shows little, and it's their changes between members that test them. The runs have a frozen core, and on our test molecules r²SCAN's 2p shifts of Al, Si, P and S were on average 6 to 7% larger than all-electron PySCF's, by up to 0.6 eV, and some metals' were off by as large a share or more. A small shift whose initial- and final-state parts nearly cancel can be off by a larger one. A member with unlike atoms of an element gives the sort that its note names. Unless the quantity names an element, that atom can be of another element from one member to the next, as the one that binds comes first. Outside metals each face has its own zero, its vacuum level, so a change of binding energy between faces includes that of their potentials, and spectra wouldn't show it as it stands. Members can differ in their site and coverage, and their own records have the known errors."], "members": [{"member": "bare Ru(0001)", "note": "3d5/2 of Ru in Ru(C6H6)(chd), bonded to 3 C, and to 4 Ru of the surface; counted from free Ru(C6H6)(chd)'s Ru bonded to 10 C; its own record has a doubt; its sort is unchecked against measurements", "r²SCAN": -0.82, "RPBE": -0.95, "PBEsol": -0.7}, {"member": "Ru(0001), with a quarter layer of O in hcp hollows (2×2)", "note": "3d5/2 of Ru in Ru(C6H6)(chd), bonded to H and 5 C, and to O and 3 Ru of the surface; counted from free Ru(C6H6)(chd)'s Ru bonded to 10 C; its own record has a doubt; its sort is unchecked against measurements", "r²SCAN": -0.46, "RPBE": -0.58, "PBEsol": -0.37}], "agreement": {"margin": 0.1, "all methods": {"on_each_member's_sign": {"agree": 2, "disagree": 0}, "on_each_pair's_order": {"agree": 1, "disagree": 0}}, "RPBE against r²SCAN": {"on_each_member's_sign": {"agree": 2, "disagree": 0}, "on_each_pair's_order": {"agree": 1, "disagree": 0}, "mean_difference": -0.125, "mean_absolute_difference_as_percent_of_the_mean_size": 19.5, "mean_absolute_difference_in_changes_between_members_as_percent_of_their_mean_size": 2.8}, "PBEsol against r²SCAN": {"on_each_member's_sign": {"agree": 2, "disagree": 0}, "on_each_pair's_order": {"agree": 1, "disagree": 0}, "mean_difference": 0.105, "mean_absolute_difference_as_percent_of_the_mean_size": 16.4, "mean_absolute_difference_in_changes_between_members_as_percent_of_their_mean_size": 8.3}}}, {"quantity": "C 1s binding energy from the Fermi level, in eV", "methods_and_checks": ["Plane-wave PAW DFT in VASP 6.6.1, as the difference of total energies with and without a core hole, corrected on a surface for the hole's periodic images. Each functional takes the same structure, which r²SCAN+rVV10 in our DFT code relaxed, mostly from a learned potential's proposal. Each element's binding energies are tied to one measured line, so the functionals' agreement on their size shows little, and it's their changes between members that test them. The runs have a frozen core, and on our test molecules r²SCAN's 2p shifts of Al, Si, P and S were on average 6 to 7% larger than all-electron PySCF's, by up to 0.6 eV, and some metals' were off by as large a share or more. A small shift whose initial- and final-state parts nearly cancel can be off by a larger one. A member with unlike atoms of an element gives the sort that its note names. Unless the quantity names an element, that atom can be of another element from one member to the next, as the one that binds comes first. Outside metals each face has its own zero, its vacuum level, so a change of binding energy between faces includes that of their potentials, and spectra wouldn't show it as it stands. Members can differ in their site and coverage, and their own records have the known errors."], "members": [{"member": "bare Ru(0001)", "note": "1s of C in Ru(C6H6)(chd), bonded to H and 2 C, and to 2 Ru of the surface; its own record has a doubt; its sort is unchecked against measurements", "r²SCAN": 284.52, "RPBE": 284.54, "PBEsol": 284.65}, {"member": "Ru(0001), with a quarter layer of O in hcp hollows (2×2)", "note": "1s of C in Ru(C6H6)(chd), bonded to H, 2 C and Ru; its own record has a doubt; its sort is unchecked against measurements", "r²SCAN": 284.31, "RPBE": 284.33, "PBEsol": 284.38}], "agreement": {"margin": 0.1, "all methods": {"on_each_member's_sign": {"agree": 2, "disagree": 0}, "on_each_pair's_order": {"agree": 1, "disagree": 0}}, "RPBE against r²SCAN": {"on_each_member's_sign": {"agree": 2, "disagree": 0}, "on_each_pair's_order": {"agree": 1, "disagree": 0}, "mean_difference": 0.02, "mean_absolute_difference_as_percent_of_the_mean_size": 0.0, "mean_absolute_difference_in_changes_between_members_as_percent_of_their_mean_size": 0.0}, "PBEsol against r²SCAN": {"on_each_member's_sign": {"agree": 2, "disagree": 0}, "on_each_pair's_order": {"agree": 1, "disagree": 0}, "mean_difference": 0.1, "mean_absolute_difference_as_percent_of_the_mean_size": 0.0, "mean_absolute_difference_in_changes_between_members_as_percent_of_their_mean_size": 28.6}}}, {"quantity": "shift from free Ru(C6H6)(chd)'s C bonded to H, 2 C and Ru, in eV", "methods_and_checks": ["Plane-wave PAW DFT in VASP 6.6.1, as the difference of total energies with and without a core hole, corrected on a surface for the hole's periodic images. Each functional takes the same structure, which r²SCAN+rVV10 in our DFT code relaxed, mostly from a learned potential's proposal. Each element's binding energies are tied to one measured line, so the functionals' agreement on their size shows little, and it's their changes between members that test them. The runs have a frozen core, and on our test molecules r²SCAN's 2p shifts of Al, Si, P and S were on average 6 to 7% larger than all-electron PySCF's, by up to 0.6 eV, and some metals' were off by as large a share or more. A small shift whose initial- and final-state parts nearly cancel can be off by a larger one. A member with unlike atoms of an element gives the sort that its note names. Unless the quantity names an element, that atom can be of another element from one member to the next, as the one that binds comes first. Outside metals each face has its own zero, its vacuum level, so a change of binding energy between faces includes that of their potentials, and spectra wouldn't show it as it stands. Members can differ in their site and coverage, and their own records have the known errors."], "members": [{"member": "bare Ru(0001)", "note": "1s of C in Ru(C6H6)(chd), bonded to H and 2 C, and to 2 Ru of the surface; counted from free Ru(C6H6)(chd)'s C bonded to H, 2 C and Ru (the one at 289.13 eV in r²SCAN, 1.43, 1.52 and 2.16 Å from its heavy neighbours); its own record has a doubt; its sort is unchecked against measurements", "r²SCAN": 0.45, "RPBE": 0.27, "PBEsol": 0.47}, {"member": "Ru(0001), with a quarter layer of O in hcp hollows (2×2)", "note": "1s of C in Ru(C6H6)(chd), bonded to H, 2 C and Ru; counted from free Ru(C6H6)(chd)'s C bonded to H, 2 C and Ru (the one at 289.70 eV in r²SCAN, 1.42, 1.43 and 2.13 Å from its heavy neighbours); its own record has a doubt; its sort is unchecked against measurements. Of its like atoms that share a line, only the one with the hole gives the shift. They differ in the gas, so a step to another member can include a change of atom.", "r²SCAN": -0.18, "RPBE": -0.31, "PBEsol": -0.18}], "agreement": {"margin": 0.1, "all methods": {"on_each_member's_sign": {"agree": 2, "disagree": 0}, "on_each_pair's_order": {"agree": 1, "disagree": 0}}, "RPBE against r²SCAN": {"on_each_member's_sign": {"agree": 2, "disagree": 0}, "on_each_pair's_order": {"agree": 1, "disagree": 0}, "mean_difference": -0.155, "mean_absolute_difference_as_percent_of_the_mean_size": 49.2, "mean_absolute_difference_in_changes_between_members_as_percent_of_their_mean_size": 7.9}, "PBEsol against r²SCAN": {"on_each_member's_sign": {"agree": 2, "disagree": 0}, "on_each_pair's_order": {"agree": 1, "disagree": 0}, "mean_difference": 0.01, "mean_absolute_difference_as_percent_of_the_mean_size": 3.2, "mean_absolute_difference_in_changes_between_members_as_percent_of_their_mean_size": 3.2}}}, {"quantity": "shift from free Ru(C6H6)(chd)'s C bonded to 2 H and 2 C, in eV", "methods_and_checks": ["Plane-wave PAW DFT in VASP 6.6.1, as the difference of total energies with and without a core hole, corrected on a surface for the hole's periodic images. Each functional takes the same structure, which r²SCAN+rVV10 in our DFT code relaxed, mostly from a learned potential's proposal. Each element's binding energies are tied to one measured line, so the functionals' agreement on their size shows little, and it's their changes between members that test them. The runs have a frozen core, and on our test molecules r²SCAN's 2p shifts of Al, Si, P and S were on average 6 to 7% larger than all-electron PySCF's, by up to 0.6 eV, and some metals' were off by as large a share or more. A small shift whose initial- and final-state parts nearly cancel can be off by a larger one. A member with unlike atoms of an element gives the sort that its note names. Unless the quantity names an element, that atom can be of another element from one member to the next, as the one that binds comes first. Outside metals each face has its own zero, its vacuum level, so a change of binding energy between faces includes that of their potentials, and spectra wouldn't show it as it stands. Members can differ in their site and coverage, and their own records have the known errors."], "members": [{"member": "bare Ru(0001)", "note": "1s of C in Ru(C6H6)(chd), bonded to 2 H and 2 C; the mean of 1 at 0.35 and 1 at 0.16 in r²SCAN; counted from free Ru(C6H6)(chd)'s C bonded to 2 H and 2 C; its own record has a doubt; its sort is unchecked against measurements", "r²SCAN": 0.26, "RPBE": 0.09, "PBEsol": 0.28}, {"member": "Ru(0001), with a quarter layer of O in hcp hollows (2×2)", "note": "1s of C in Ru(C6H6)(chd), bonded to 2 H and 2 C; counted from free Ru(C6H6)(chd)'s C bonded to 2 H and 2 C; its own record has a doubt; its sort is unchecked against measurements", "r²SCAN": 0.04, "RPBE": -0.07, "PBEsol": 0.07}], "agreement": {"margin": 0.1, "all methods": {"on_each_member's_sign": {"agree": 0, "disagree": 0, "too_close_to_tell": 2}, "on_each_pair's_order": {"agree": 1, "disagree": 0}}, "RPBE against r²SCAN": {"on_each_member's_sign": {"agree": 0, "disagree": 0, "too_close_to_tell": 2}, "on_each_pair's_order": {"agree": 1, "disagree": 0}, "mean_difference": -0.14, "mean_absolute_difference_as_percent_of_the_mean_size": 93.3, "mean_absolute_difference_in_changes_between_members_as_percent_of_their_mean_size": 27.3}, "PBEsol against r²SCAN": {"on_each_member's_sign": {"agree": 1, "disagree": 0, "too_close_to_tell": 1}, "on_each_pair's_order": {"agree": 1, "disagree": 0}, "mean_difference": 0.025, "mean_absolute_difference_as_percent_of_the_mean_size": 16.7, "mean_absolute_difference_in_changes_between_members_as_percent_of_their_mean_size": 4.5}}}, {"quantity": "shift from the substrate's own line, of a surface atom that the species has changed, in eV", "methods_and_checks": ["Plane-wave PAW DFT in VASP 6.6.1, as the difference of total energies with and without a core hole, corrected on a surface for the hole's periodic images. Each functional takes the same structure, which r²SCAN+rVV10 in our DFT code relaxed, mostly from a learned potential's proposal. Each element's binding energies are tied to one measured line, so the functionals' agreement on their size shows little, and it's their changes between members that test them. The runs have a frozen core, and on our test molecules r²SCAN's 2p shifts of Al, Si, P and S were on average 6 to 7% larger than all-electron PySCF's, by up to 0.6 eV, and some metals' were off by as large a share or more. A small shift whose initial- and final-state parts nearly cancel can be off by a larger one. A member with unlike atoms of an element gives the sort that its note names. Unless the quantity names an element, that atom can be of another element from one member to the next, as the one that binds comes first. Outside metals each face has its own zero, its vacuum level, so a change of binding energy between faces includes that of their potentials, and spectra wouldn't show it as it stands. Members can differ in their site and coverage, and their own records have the known errors."], "members": [{"member": "bare Ru(0001)", "note": "3d5/2 of surface Ru bonded to 9 Ru, and to 2 C of the species; its own record has a doubt; its sort is unchecked against measurements", "r²SCAN": -0.35, "RPBE": -0.32, "PBEsol": -0.3}, {"member": "Ru(0001), with a quarter layer of O in hcp hollows (2×2)", "note": "3d5/2 of surface Ru bonded to O and 9 Ru, and to Ru of the species; its own record has a doubt; its sort is unchecked against measurements", "r²SCAN": 0.06, "RPBE": 0.06, "PBEsol": 0.07}], "agreement": {"margin": 0.1, "all methods": {"on_each_member's_sign": {"agree": 1, "disagree": 0, "too_close_to_tell": 1}, "on_each_pair's_order": {"agree": 1, "disagree": 0}}, "RPBE against r²SCAN": {"on_each_member's_sign": {"agree": 1, "disagree": 0, "too_close_to_tell": 1}, "on_each_pair's_order": {"agree": 1, "disagree": 0}, "mean_difference": 0.015, "mean_absolute_difference_as_percent_of_the_mean_size": 7.3, "mean_absolute_difference_in_changes_between_members_as_percent_of_their_mean_size": 7.3}, "PBEsol against r²SCAN": {"on_each_member's_sign": {"agree": 1, "disagree": 0, "too_close_to_tell": 1}, "on_each_pair's_order": {"agree": 1, "disagree": 0}, "mean_difference": 0.03, "mean_absolute_difference_as_percent_of_the_mean_size": 14.6, "mean_absolute_difference_in_changes_between_members_as_percent_of_their_mean_size": 9.8}}}]}